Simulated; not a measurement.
{"formula": "Ba2NiPtO6", "space_group": "P-3m1", "property": "band gap under pressure", "method": {"name": "r²SCAN+U (U = 2.4 eV on Ni), from cells of slightly less and more volume with the shape and atoms relaxed, at 0 K", "program": "dft", "known_error": "In our tests of r²SCAN on nine mostly stiff crystals without moments, the gap's dE/d ln V was on average 1.0 eV from the measured one and its dE/dP 7 meV per GPa, though a soft crystal's error per GPa can be many times that."}, "notes": ["The slopes leave out spin–orbit coupling, which can change them.", "The remaining notes are on the crystal's structure and ground state.", "In a compound of low-spin Fe, Co or Ni without moments, the gap in r²SCAN+U can be too wide as well as too narrow.", "With spin–orbit coupling a gap in r²SCAN+U is usually too narrow, so it needn't be nearer the real one than the gap without."], "caution": "Some of these results are doubtful; see the notes after them.", "values": {"gap_slope_with_pressure_meV_per_GPa": -6.2, "gap_slope_with_log_volume_eV": 0.53, "least_direct_gap_slope_with_log_volume_eV": 0.89, "hydrostatic_bulk_modulus_GPa": 85.9}, "structure": {"cell": {"a": 5.672, "c": 5.134}, "sites": [["Ba", "2d", "1/3", "2/3", 0.2148], ["Ni", "1a", 0, 0, 0], ["Pt", "1b", 0, 0, 0.5], ["O", "6i", 0.1495, 0.8505, 0.7703]], "relaxed_in": "r²SCAN+U (U = 2.4 eV on Ni)", "starting_structure": "a calculated one from the Alexandria database"}, "ground_state": {"method": "r²SCAN+U", "program": "dft", "energy_above_hull_meV_per_atom": 14, "band_gap_eV": 1.33, "band_gap_with_spin_orbit_eV": 1.22, "magnetic_order": "none"}, "notes_on_the_results": {"notes": ["With 2% less and more volume (steps of 0.02 in ln V), and the shape and atoms relaxed, the pressure changes by +1.79 and −1.64 GPa, which is a bulk modulus of 85.9 GPa. Each 1% of volume changes a by 0.38% and c by 0.25%.", "The r²SCAN+U gap changes by −11 meV when squeezed and by +11 meV when stretched, so dE/d ln V is 0.53 eV and dE/dP is −6.2 meV per GPa.", "The least direct gap changes by −18 meV when squeezed and by +18 meV when stretched, so its dE/d ln V is 0.89 eV and its dE/dP is −10.4 meV per GPa.", "In this method a strain lowers the structure's energy, so it is mechanically unstable, and these results are for it with its symmetry kept.", "A slope of under 1 eV in the volume is within the method's error, so even its sign is unsure."]}, "run_times": {"this_property": ["r²SCAN+U relaxation in a fixed cell, 5 runs (10 atoms, 384 k-points): from 6 s (1 step) to 11 s (2 steps) on 16 vCPUs (AMD EPYC), summing to 45 s.", "r²SCAN+U single point with band energies, 3 runs (10 atoms, 384 k-points, bands at 50 k-points): 16 to 21 s each on 4 vCPUs (AMD EPYC), summing to 57 s.", "Together these used 16 vCPU-minutes."]}}